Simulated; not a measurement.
{"formula": "Cs3Bi", "space_group": "Fm-3m", "property": "band gap under pressure", "method": {"name": "r²SCAN+rVV10, from cells of slightly less and more volume with the shape and atoms relaxed, at 0 K", "program": "dft", "known_error": "In our tests of r²SCAN on nine mostly stiff crystals without moments, the gap's dE/d ln V was on average 1.0 eV from the measured one and its dE/dP 7 meV per GPa, though a soft crystal's error per GPa can be many times that."}, "notes": ["The slopes leave out spin–orbit coupling, which can change them.", "The remaining notes are on the crystal's structure and ground state.", "Without spin–orbit coupling, the gap in r²SCAN+rVV10 of a compound of Pb, Bi or Po can be far wider than the real one, as it is in PbTe and Bi₂Te₃.", "With spin–orbit coupling a gap in r²SCAN+rVV10 is usually too narrow, so it needn't be nearer the real one than the gap without."], "caution": "Some of these results are doubtful; see the notes after them.", "structure": {"cell": {"a": 9.218}, "sites": [["Cs", "4a", 0, 0, 0], ["Cs", "8c", 0.25, 0.25, 0.25], ["Bi", "4b", 0.5, 0.5, 0.5]], "relaxed_in": "r²SCAN+rVV10", "starting_structure": "a calculated one from the Materials Project"}, "values": {"gap_slope_with_pressure_meV_per_GPa": 292, "gap_slope_with_log_volume_eV": -3.46, "least_direct_gap_slope_with_log_volume_eV": null, "hydrostatic_bulk_modulus_GPa": 11.8}, "ground_state": {"method": "r²SCAN+rVV10", "program": "dft", "energy_above_hull_meV_per_atom": 0, "band_gap_eV": 0.92, "band_gap_with_spin_orbit_eV": 0.55, "magnetic_order": "none"}, "notes_on_the_results": {"notes": ["With 2% less and more volume (steps of 0.02 in ln V), and the shape and atoms relaxed, the pressure changes by +0.25 and −0.23 GPa, which is a bulk modulus of 11.8 GPa.", "The r²SCAN+rVV10 gap changes by +71 meV when squeezed and by −68 meV when stretched, so dE/d ln V is −3.46 eV and dE/dP is 292.4 meV per GPa.", "The least direct gap changes by +66 meV when squeezed and by −88 meV when stretched. Those make no single slope. The squeezed side alone gives a dE/d ln V of −3.30 eV and the stretched side −4.41, and neither counts as a result.", "The remaining notes are on the crystal's structure and ground state.", "Learned potentials relaxed some other structures of this formula and put them higher, and DFT didn't calculate them, so one may still be lower."]}, "run_times": {"this_property": ["r²SCAN+rVV10 relaxation in a fixed cell, 3 runs (4 atoms, 6×6×6 k-mesh, 1 step): 6 to 7 s each on 4 vCPUs (AMD EPYC), summing to 20 s.", "r²SCAN+rVV10 single point with band energies, 3 runs (4 atoms, 5×5×5 k-mesh, bands at 22 k-points): 5 s each on 4 vCPUs (AMD EPYC), summing to 15 s.", "Together these used 2.3 vCPU-minutes."]}}